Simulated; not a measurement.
{"formula": "Ba2PdIr3O12", "space_group": "R-3m", "property": "magnetic ground state among collinear orders", "method": {"name": "r²SCAN", "program": "The DFT code, and the DFT code for spin–orbit coupling, in r²SCAN's locally collinear form", "known_error": "On oxides and halides that come out as metals without a U in our tests, it told rightly whether a magnet has a net moment or is an antiferromagnet in 25 of 44, and gave moments to 32 of 38 that have no magnetic order. Its competing phases and elements may have used any of our builds. Put on one zero, their energies agreed within 0.13 meV per atom in nine of ten, but about one magnetic run in fifty ended in another state."}, "notes": ["The moments are spins alone, and a site's is that within a sphere whose radius is about 0.4 of its atom's shortest bond. That holds only a third to three quarters of a 4d or 5d ion's spin.", "A label such as O2 counts that element's sites, in the structure's order.", "The values with spin–orbit coupling rest on a further run, with no atom moved and the spins started along c. All the others leave it out.", "The polarisation is averaged over about 0.1 eV, and is negative since it favours the spin of the negative moments.", "Without a U, r²SCAN can turn an insulating oxide or halide with moments into a metal.", "The magnetic orders were compared without spin–orbit coupling, which is strong on Ir, and can change which is lowest.", "r²SCAN can give a metal moments that are too large, or that the real one lacks, and can choose the wrong order."], "caution": "Some of these results are doubtful; see the notes after them.", "values": {"magnetic_order": "ferrimagnetic", "kind_of_order_is_decided_in_this_method": true, "net_moment_μB_per_formula_unit": 0.02, "magnetisation_T": 0.001, "site_moments_μB": {"Ir": [0.4, -0.19], "O2": [0.07, -0.03]}, "spin_polarisation_at_fermi_level_percent": -2, "with_spin_orbit": {"sizes_of_spin_moments_μB": {"Ir": {"from": 0.25, "to": 0.29}}}, "without_it_on_the_same_k_points": {"sizes_of_spin_moments_μB": {"Ir": {"from": 0.2, "to": 0.41}}}, "list_of_orders": [{"order": "the ground state's order (spins opposed in 2/3 of the Ir–Ir pairs at 3.56 Å and 2/3 at 5.94 Å)", "energy_meV_per_magnetic_atom": -25}, {"order": "spins opposed in 2/3 of the Ir–Ir pairs at 3.56 Å and 1/3 at 5.94 Å", "energy_meV_per_magnetic_atom": -13.8}, {"order": "no moments", "energy_meV_per_magnetic_atom": 0}]}, "structure": {"cell": {"a": 7.114, "c": 16.777}, "sites": [["Ba", "6c", 0, 0, 0.3827], ["Pd", "3a", 0, 0, 0], ["Ir", "9d", 0.5, 0, 0.5], ["O", "18h", 0.1398, 0.8602, 0.1832], ["O", "18h", 0.1451, 0.8549, 0.9452]], "relaxed_in": "r²SCAN", "starting_structure": "a calculated one from the Alexandria database"}, "ground_state": {"method": "r²SCAN", "program": "The DFT code, and the DFT code for spin–orbit coupling, in r²SCAN's locally collinear form", "energy_above_hull_meV_per_atom": 35}, "notes_on_the_results": {"notes": ["By their coarse meshes of k-points, the list's energies can be several meV off.", "The sites' moments are largely cancelled by an opposed spin that is spread over the other atoms and between them.", "This is the lowest state found from nine collinear starts. The list's distances and energies, per magnetic atom, are from rougher runs with fewer k-points, on the structure relaxed from parallel spins. With the two compared states relaxed and with the full k-points, this state lies 32 meV per magnetic atom below the state without moments. The atoms that count as magnetic here are 1/3 of the Ir.", "In its magnetic order, a distortion strains the crystal by up to 0.3% and shifts atoms by up to 0.07 Å, which is averaged out in the structure that is given.", "The run with the coupling was started afresh, and also from larger moments. They ended up to 0.6 meV per atom apart, and the lowest is given, though there may be lower states. With the coupling, single spins ended up to 85° from their starting order and axis, so its changes include that.", "With spin–orbit coupling, Ir's spin density can point many ways within each atom, and r²SCAN has no unique form for that. The run with it takes the locally collinear form, which follows the spin's direction at each point. The gap and Ir's spin can depend strongly on that choice, and on the code. The projected form, which is the DFT code's default and takes only the spin along one axis, tends to give narrower gaps, and the multicollinear form wider ones. None is known to be the most accurate.", "The integral of the spin density's size, whatever its direction, is 1.86 μB per formula unit with the coupling and 1.77 without it."]}}